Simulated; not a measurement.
{"formula": "NaAg5Cl12", "space_group": "P-1", "property": "Bader charges", "method": {"name": "r²SCAN+rVV10, with Bader's analysis of the density", "program": "our DFT code", "known_error": "In our tests on over 100 crystals, our DFT code's and VASP's mean charges of an element differed by 0.01 e in the median, and by about 0.3 e at most, in perchlorates, where our DFT code's match a calculation with all the electrons."}, "notes": ["Sites are numbered by element in the order of the structure's list, and are given only where an element's atoms differ by 0.05 e or more.", "A Bader charge is not an oxidation state: in a salt it's usually smaller, and in an alloy it also counts how the atoms share the space.", "Our own script averages the atoms' charges, and gives any maximum of the density on a bond between two like atoms of a non-metal or metalloid to those atoms.", "The remaining notes are on the crystal's structure and ground state.", "Without a U, the gap in r²SCAN+rVV10 of a compound with moments on an open d shell can be several times too narrow.", "r²SCAN+rVV10 can choose the wrong magnetic order, or give one to a crystal that really has none."], "caution": "The crystal's structure or ground state is in some doubt; see the notes after the results.", "structure": {"cell": {"a": 6.488, "b": 6.478, "c": 11.474, "alpha": 84.67, "beta": 79.44, "gamma": 66.66}, "sites": [["Na", "1a", 0, 0, 0], ["Ag", "1f", 0.5, 0, 0.5], ["Ag", "2i", 0.1653, 0.6691, 0.5044], ["Ag", "2i", 0.3315, 0.3318, 1], ["Cl", "2i", 0.0956, 0.3228, 0.8679], ["Cl", "2i", 0.1665, 0.3846, 0.3753], ["Cl", "2i", 0.1688, 0.955, 0.6299], ["Cl", "2i", 0.2754, 0.0495, 0.1316], ["Cl", "2i", 0.4102, 0.6312, 0.882], ["Cl", "2i", 0.4899, 0.7149, 0.375]], "relaxed_in": "r²SCAN+rVV10", "starting_structure": "a calculated one from the Alexandria database"}, "values": {"mean_charges_e": {"Na": 0.88, "Ag": 0.86, "Cl": -0.43}, "charges_of_unlike_sites_e": {"Cl1": -0.47, "Cl2": -0.42, "Cl3": -0.42, "Cl4": -0.48, "Cl5": -0.38, "Cl6": -0.41}, "mean_basin_volumes_Å3": {"Na": 9.0, "Ag": 16.9, "Cl": 28.4}}, "ground_state": {"method": "r²SCAN+rVV10", "program": "our DFT code", "energy_above_hull_meV_per_atom": 29, "magnetic_order": "antiferromagnetic", "kind_of_order_is_decided_in_this_method": false}, "notes_on_the_results": {"notes": ["The remaining notes are on the crystal's structure and ground state.", "The magnetic order is undecided, since the lowest states are too close to rank with confidence.", "The gap depends on the order: in r²SCAN+rVV10 and on the same k-points, another state, with a net moment of 2.0 μB per formula unit, has no gap."]}, "run_times": {"this_property": ["Our DFT code, r²SCAN+rVV10 single point with Bader charges (36 atoms, 128 k-points, spin-polarised): 4.4 min on 16 vCPUs (Intel Xeon)."]}}